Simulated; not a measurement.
{"formula": "Ra2PdO3", "space_group": "Immm", "property": "electric field gradients and quadrupole couplings", "method": {"name": "r²SCAN", "program": "dft", "known_error": "In our tests on 74 crystals, 83 quadrupole couplings of various elements lay typically 10% from the measured ones, and within 25% four times in five, though small ones can be far off."}, "notes": ["The gradients are for atoms at rest. Vzz is the tensor's principal value of largest size. A coupling is the size of eQVzz/h, for the isotope's tabulated quadrupole moment Q (Stone, IAEA, INDC(NDS)-0833, 2021). A site's number counts its element's sites in the structure's order.", "We haven't compared a gradient at Ra with measurement, so the known error doesn't cover it.", "The values leave out spin–orbit coupling.", "The remaining notes are on the crystal's structure and ground state.", "Nearly all the compounds of Ra from which the hull is built are copies of like elements' compounds, so a missing competing phase is likelier than usual."], "caution": "Some of these results are doubtful; see the notes after them.", "values": {"sites": {"Ra": {"Vzz_1e21_V_per_m2": -19.7, "asymmetry": 0.36}, "Pd": {"Vzz_1e21_V_per_m2": null}, "O1": {"Vzz_1e21_V_per_m2": 16.6, "asymmetry": 0.23, "Vzz_axis": "along b (towards a neighbouring Pd)", "isotope": "17O", "quadrupole_coupling_size_MHz": 10.3, "highest_NQR_line_MHz": 3.05}, "O2": {"Vzz_1e21_V_per_m2": 10.3, "asymmetry": 0.18, "Vzz_axis": "along c (towards a neighbouring Pd)", "isotope": "17O", "quadrupole_coupling_size_MHz": 6.4, "highest_NQR_line_MHz": 1.91}}}, "structure": {"cell": {"a": 4.002, "b": 4.154, "c": 13.623}, "sites": [["Ra", "4i", 0, 0, 0.3554], ["Pd", "2a", 0, 0, 0], ["O", "2d", 0.5, 0, 0.5], ["O", "4i", 0, 0, 0.1515]], "relaxed_in": "r²SCAN", "starting_structure": "a guess, made by putting other elements into another crystal's structure, with its cell estimated from like compounds, by learned potentials and a fit to DFT's volumes"}, "ground_state": {"method": "r²SCAN", "program": "dft", "energy_above_hull_meV_per_atom": 0, "magnetic_order": "none"}, "notes_on_the_results": {"notes": ["In 10²¹ V/m², Vzz comes out as +7.29 (asymmetry 0.84) at Pd. That isn't given as a value, since it's what is left of large parts that cancel, on which our codes have disagreed.", "By Löwdin's projections, O1's p orbital along the axis of Vzz holds 1.41 electrons, and the two across it 1.78 each on average; O2's p orbital along the axis of Vzz holds 1.49 electrons, and the two across it 1.74 each on average. These counts move charge from anions to cations, so they compare only between sites with like neighbours, and to about 0.03 electron. In our tests such counts followed large changes of a gradient, but not always those of about 10%.", "Where the asymmetry is near 1, Vzz's sign and axis say little.", "The remaining notes are on the crystal's structure and ground state.", "In r²SCAN, a gap as narrow as this crystal's is often half the real one, or less."]}, "run_times": {"this_property": ["r²SCAN single point with electric field gradients (6 atoms, 336 k-points): 16 s on 4 vCPUs (Intel Xeon).", "r²SCAN single point (6 atoms, 336 k-points): 19 s on 4 vCPUs (Intel Xeon).", "Together these used 2.3 vCPU-minutes."]}}